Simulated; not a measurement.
{"formula": "CoGa2S4", "space_group": "I-4", "property": "surface energy and band edges", "of": {"face": "(1 0 3)", "terminations": ["S, with Co at 0.38 Å, S at 0.78 Å and Ga at 1.10 Å beneath it as cut", "S, with Ga at 0.37 Å, S at 0.78 Å and Ga at 1.10 Å beneath it as cut"]}, "method": {"name": "r²SCAN on a slab", "program": "dft"}, "notes": ["Those differ slightly, which adds to the error of any difference between the runs, and can by itself fail a check.", "The cut breaks 6.0 Ga–S (2.28 to 2.29 Å) and 2.0 Co–S (2.29 Å) bonds per nm², for the two new faces together.", "The slab's two sides differ, so its energy and stress are their means, and any pair of numbers is in the order of the terminations.", "The slab is bare and stoichiometric. A learned potential (PET-OMat) chose its cut.", "The remaining notes are on the crystal's structure and ground state.", "r²SCAN can choose the wrong magnetic order, or give one to a crystal that really has none."], "caution": "Some of these results are doubtful; see the notes after them.", "structure": {"cell": {"a": 5.275, "c": 10.401}, "sites": [["Co", "2a", 0, 0, 0], ["Ga", "2b", 0, 0, 0.5], ["Ga", "2c", 0, 0.5, 0.25], ["S", "8g", 0.2452, 0.2546, 0.872]], "relaxed_in": "r²SCAN", "starting_structure": "a calculated one from the Materials Project", "slab": {"atoms": 42, "thickness_A": 17.4, "surface_cell": {"a": 5.27, "b": 9.83, "gamma": 74.4}}}, "values": {"mean_surface_energy_J_per_m2": null, "ionisation_energy_eV": null, "electron_affinity_eV": null}, "ground_state": {"method": "r²SCAN", "program": "dft", "energy_above_hull_meV_per_atom": 0, "magnetic_order": "antiferromagnetic"}, "notes_on_the_results": {"notes": ["As cut, the slab has an electric field inside, from a polar cut or from charge that passes between its sides, and it wasn't relaxed. Another termination of this face needn't have one. Such a field tilts a slab's levels, and makes its energy depend on its thickness. So its figures are unreliable, and none is given as a value.", "The remaining notes are on the crystal's structure and ground state.", "Without a U, the gap in r²SCAN of a compound with moments on an open d shell can be several times too narrow."], "on_the_method": {"known_error": "None applies, since it gives no value."}}, "run_times": {"this_property": ["The learned potential PET-OMat, first guess at the structure, which DFT may not use (14 atoms): 11 s on 4 vCPUs (Intel Xeon).", "The learned potential PET-OMat, screening and relaxations of candidate slabs, 6 runs: from 61 s (at most 96 atoms, 1 face) to 5.5 min (at most 96 atoms, 13 faces) on 16 vCPUs, summing to 12 min.", "r²SCAN single point, 21 runs (spin-polarised): from 10 s (14 atoms, 56 k-points) to 11 min (42 atoms, 66 k-points, cell with vacuum) on 16 vCPUs (AMD EPYC), summing to 48 min.", "r²SCAN single point, 4 runs (spin-polarised, cell with vacuum): from 3.2 min (84 atoms, 36 k-points) to 7.8 min (70 atoms, 45 k-points) on 32 vCPUs (AMD EPYC), summing to 20 min.", "r²SCAN single point (28 atoms, 468 k-points, spin-polarised): 34 min on 16 vCPUs (AMD EPYC).", "r²SCAN relaxation in a fixed cell, 2 runs (spin-polarised, cell with vacuum): 2.2 min (56 atoms, 4 k-points, 12 steps) and 5.8 min (84 atoms, 9 k-points, 5 steps) on 16 vCPUs (AMD EPYC).", "r²SCAN single point with band energies (84 atoms, 9 k-points, bands at 14 k-points, spin-polarised, cell with vacuum): 6.7 min on 16 vCPUs (AMD EPYC).", "r²SCAN single point with band energies (14 atoms, 32 k-points, bands at 1 k-point, spin-polarised): 22 s on 4 vCPUs (AMD EPYC).", "HSE06 single point with band energies (14 atoms, 32 k-points, bands at 7 k-points, spin-polarised): 3.1 min on 16 vCPUs (Intel Xeon).", "HSE06 single point (56 atoms, 4 k-points, spin-polarised, cell with vacuum): 1.9 h on 32 vCPUs (AMD EPYC).", "Together these used 100 vCPU-hours.", "These runs were for 7 cuts of its faces together."]}}